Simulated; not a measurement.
{"formula": "CaAg5Zn2", "space_group": "Immm", "property": "optical response and colour of a metal", "method": {"name": "r²SCAN", "program": "dft", "known_error": "In our tests on 21 metals, its reflectance near 633 nm missed the measured one by 4 percentage points in the median, but by 19 to 28 in copper, TiN and AuAl₂, and in an earlier test by 38 in VN."}, "notes": ["The spectrum is that of independent particles, without local fields or spin–orbit coupling. The free electrons' damping isn't calculated, but taken as 0.1 eV. The transitions between bands are smeared by 0.1 eV, and their lifetimes, which would smooth peaks and dips, are left out.", "A reflectance is a flat surface's at normal incidence, and the colour is that of its mirror reflection in daylight. They and ε are means over polarisations. The film is free-standing and has that mean ε, and the sunlight is AM1.5G. The sphere is far smaller than the wavelength, and a value for a range is a mean over photon energy.", "r²SCAN puts the filled d bands of Ag too high, so any transitions from them begin too low, in a true metal by some tenths of an eV.", "The lowest plasmon is taken as the first energy at which ε₁ rises through zero with an ε₂ under 2, or under 5 if that zero is sharp. The strongest peak of energy loss can lie far higher."], "structure": {"cell": {"a": 3.963, "b": 7.702, "c": 10.086}, "sites": [["Ca", "2a", 0, 0, 0], ["Ag", "2d", 0.5, 0, 0.5], ["Ag", "8l", 0, 0.1919, 0.3546], ["Zn", "4j", 0.5, 0, 0.2406]], "relaxed_in": "r²SCAN", "starting_structure": "a calculated one from the Alexandria database"}, "values": {"unscreened_plasma_energy_of_free_electrons_eV": 5.62, "least_unscreened_plasma_energy_over_polarisations_eV": 5.39, "polarisation_of_plasmon_and_onset": "none, as they are those of the mean ε", "lowest_plasmon_eV": 7.89, "interband_onset_eV": null, "reflectance_percent": {"450 nm": 78, "550 nm": 83, "633 nm": 85, "650 nm": 85}, "permittivity_at_633_nm": {"ε1": -19, "ε2": 7.5}, "interband_ε2": {"0.5 eV": 94, "0.75 eV": 65, "1 eV": 42, "1.25 eV": 27, "1.5 eV": 16, "2 eV": 6.6, "3 eV": 2.9, "5 eV": 4.7}, "plasmonic_quality_−ε1/ε2_at_633_nm": 2.5, "colour_CIELAB": {"L*": 93, "a*": 0, "b*": 4, "C*": 4}, "sunlight_absorbed_by_an_opaque_piece_percent": 18, "daylight_through_a_10_nm_film_percent": 40, "width_of_hyperbolic_range_eV": 0.0, "absorption_of_a_small_sphere_in_water_um2_per_um3": {"400 to 700 nm": 27, "700 to 1350 nm": 2.1}, "mean_interband_ε2_from_800_to_2500_nm": 45}, "ground_state": {"method": "r²SCAN", "program": "dft", "energy_above_hull_meV_per_atom": 76, "magnetic_order": "none"}, "notes_on_the_results": {"notes": ["The free electrons' plasma energy is 5.62 eV (5.4 along a, 5.7 along b and 5.7 along c). The mean ε₁ first rises through zero at 3.93 eV, but with an ε₂ of 3.1 that is too damped to count as a plasmon. With such a loss a zero counts only if its width is under a fifth of its energy, and this one's width is 2.00 eV. The lowest zero that is sharp, or has little loss, is the plasmon at 7.89 eV. By axis, the lowest plasmons are: 7.90 eV (a zero at 4.20 eV is too damped) along a, 7.86 eV (a zero at 3.87 eV is too damped) along b and 7.92 eV (a zero at 3.87 eV is too damped) along c.", "Up to 8 eV, the mean ε₂ of the transitions between bands has a local peak of 5.2 at 4.7 eV. It is already over 1 at 0.3 eV, the lowest energy that is looked at, so no onset is given. A clear window, in which it stays under 1 just above the plasmon, is looked for only where the plasmon lies under 5 eV.", "At 633 nm, by axis, ε is −18 + 10i along a, −20 + 4.4i along b and −18 + 7.9i along c. Depending on the polarisation, it reflects 80% along a, 91% along b and 84% along c, a contrast of 11 points.", "Between 0.5 and 5 eV, a small sphere of it in water absorbs with its most prominent peak at 3.36 eV, where its cross-section for each volume is 163 μm² per μm³ and ε is −3.0 + 1.8i for the polarisation that absorbs most. The sphere's plasmon needs ε₁ near −3.5 and a small ε₂.", "From 3.88 eV to 4.20 eV, ε₁ is negative for one polarisation and positive for another, and that is the widest of several such stretches. But to count as hyperbolic it has to be larger in size than ε₂ in both, and no such range is 0.05 eV wide. Within that stretch it comes nearest at 3.95 eV, where ε is −0.33 + 3.2i along a, 0.17 + 3.2i along b and 0.30 + 3.0i along c."]}, "run_times": {"this_property": ["r²SCAN single point with independent-particle optics (8 atoms, 432 k-points, 216-point k-mesh for the optics, 116 bands, k·p interpolation between the k-points): 95 s on 4 vCPUs (Intel Xeon)."]}}